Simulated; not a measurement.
{"material": "amorphous SiO₂/largely crystalline HfO₂ with an oxide layer of C", "family": "dipole layers between amorphous silica and largely crystalline hafnia", "design": {"dopant": "C", "codopant": null, "share": 50}, "added_cations_1e14_per_cm2": {"C": 7.26}, "method": "Learned potentials made this structure. NEP89 quenched the two films, and PET-MAD relaxed them, and then, with every mass set to 25 u, melted the middle of the stack at 5000 K, held it at 3200 K for 4.5 ps, cooled it to 1400 K in 9 ps and then to 100 K, and relaxed it. r²SCAN at 500 eV (PAW, Γ point, dipole correction) then relaxed it for up to 12 steps, towards 0.12 eV/Å. Atoms tagged 0 stayed where the potentials put them, and those tagged 2 moved as one body. The undoped stacks' and crystalline oxides' values were calculated beforehand in the DFT code, with the same PAW files. A threshold shift is the vacuum step of a blank, which is the same stack with a layer of HfO₂, less this stack's. In trials with C alone, no chain of bonds joined the silica to the hafnia in 12 of 16 cells. The shift of such a cell is that of two separate faces with the oxide between them, and not of a bonded gate stack. About half of the carbon was free CO₂.", "check_against_measurements": "This method missed its check: for six elements, differences between mean shifts were 0.32 V off, where 0.25 was allowed and predicting no change gives 0.44. That supports a large change's direction, and not its size. The other quantities are unchecked. No measured shift was compared for C.", "limits": "There is no silicon channel, gate metal or fixed charge, and the layer was put at the interface by hand. The potentials have no explicit long-range electrostatics. PET-MAD's energies favour large dipoles more than r²SCAN's do, so it probably exaggerates differences between layers. The slab's free faces can set its gap. The melt's height is fixed by an assumed volume for each oxide, which the added thickness mostly repeats.", "note": "This is one small glass. Its step scatters from glass to glass by 0.6 to 1.2 V, depending on the layer, so only the mean of many is a prediction. A state's shares are as the DFT code divides it among the atoms, and another division would give other shares.", "zero_of_the_shifts": "The blank only adds HfO₂ to HfO₂, which should shift nothing, yet its vacuum step lies 0.26 ± 0.05 V from that of the stack with no layer, for an unknown cause. So the zero of these shifts is unsure by about that much, and those from the blank were mostly more negative than the measured ones.", "r2SCAN": {"vacuum_step_hafnia_less_silica_eV": 2.188, "slab_gap_eV": 1.62, "highest_filled_state_shares": {"O": 0.95, "Si": 0.0, "Hf": 0.05, "C": 0.0}, "lowest_empty_state_shares": {"O": 0.47, "Si": 0.11, "Hf": 0.0, "C": 0.42}, "threshold_shift_V": -3.138, "largest_force_left_eV_per_angstrom": 0.802, "dopants": {"C": {"effective_coordination_number": 2.28, "oxygen_bond_angstrom": 1.205, "share_of_its_oxygens_on_Si": 0.11, "share_of_its_oxygens_on_Hf": 0.32}}, "Si_O_Si_bridges": 47, "oxygens_on_one_Si": 2, "O_O_bonds": 0}, "structure_from_the_learned_potentials": {"cell_angstrom": [10.5, 10.5, 30.0], "elements": "O O O O Si O O Si O O O Si O O Si O O Si O O O O O O O O O O Si O Si O Si O O Si O Si O O O O Si O Si O O Si O O Si Si Si O O Si O O O O O Si Si O Si Si O Si Si Si O O O O O O O O O O Hf Hf Hf Hf Hf O Hf O O Hf Hf O O O O O O O O Hf O O O Hf Hf O Hf O O Hf Hf O Hf O O Hf O O O O O O Hf O O Hf Hf Hf O O Hf Hf Hf O Hf O O O O O O O O O O O O O C O O C O O O O O O O C C O C C C C O O", "tags": "010000101011000010001100101101100111011101101010101010001111111000110110212121212221211122121222221122121221111222212111122112112111222211111221111111111111111111111111", "positions_angstrom": [[1.927, 1.31, 7.468], [8.306, 8.703, 13.555], [3.949, 4.829, 5.697], [0.362, 1.265, 5.347], [1.901, 1.433, 5.835], [4.692, 8.739, 5.213], [6.605, 6.347, 12.036], [2.369, 4.428, 5.827], [1.257, 1.444, 11.876], [0.579, 6.617, 7.27], [0.621, 6.582, 11.58], [5.146, 5.728, 12.387], [9.398, 4.539, 7.048], [5.057, 4.369, 7.897], [8.849, 8.543, 5.892], [2.846, 0.21, 5.32], [1.022, 9.186, 11.86], [0.757, 1.27, 8.584], [10.086, 7.746, 5.171], [2.122, 8.178, 5.692], [9.444, 0.171, 11.623], [8.814, 5.34, 11.219], [7.41, 8.107, 5.26], [7.438, 3.297, 8.273], [5.451, 2.907, 10.007], [5.612, 6.641, 6.506], [4.875, 7.897, 9.329], [2.398, 7.884, 10.094], [5.364, 5.053, 6.466], [0.493, 3.964, 11.68], [4.474, 2.921, 11.299], [6.166, 9.104, 7.331], [8.04, 3.655, 6.796], [2.948, 3.281, 10.964], [0.112, 5.199, 9.372], [8.853, 8.407, 9.044], [9.86, 1.13, 7.78], [0.557, 0.116, 11.305], [4.553, 1.354, 11.75], [0.822, 2.59, 9.522], [2.357, 2.89, 5.273], [8.282, 9.931, 9.38], [7.506, 6.136, 10.723], [6.804, 4.389, 5.985], [1.411, 2.82, 11.024], [1.598, 4.3, 7.282], [4.303, 9.152, 11.54], [5.981, 8.136, 6.023], [6.714, 10.396, 11.528], [1.528, 5.65, 5.072], [5.116, 10.482, 11.093], [9.491, 1.085, 6.192], [6.138, 3.932, 8.986], [8.904, 10.156, 5.741], [3.611, 9.394, 7.519], [0.962, 7.053, 5.753], [5.031, 4.102, 12.286], [10.302, 8.19, 9.695], [7.851, 7.474, 9.9], [0.849, 0.088, 9.693], [6.614, 5.24, 9.755], [8.099, 0.105, 10.801], [3.914, 7.828, 10.634], [8.875, 8.168, 7.466], [4.966, 9.235, 8.41], [0.256, 5.11, 7.786], [4.077, 6.421, 11.395], [10.401, 5.278, 10.969], [3.306, 9.262, 5.919], [0.96, 7.947, 10.8], [5.128, 10.487, 9.451], [8.444, 2.309, 5.972], [2.542, 6.542, 24.866], [5.942, 7.76, 20.571], [2.538, 1.293, 24.869], [9.532, 3.8, 15.022], [6.04, 8.982, 24.925], [3.996, 10.324, 19.081], [4.287, 1.332, 22.915], [6.097, 5.227, 21.257], [9.541, 5.171, 23.395], [4.29, 2.586, 24.499], [0.791, 7.834, 24.496], [0.888, 6.84, 20.825], [7.789, 7.835, 24.496], [2.728, 2.379, 20.479], [9.448, 1.607, 18.502], [8.086, 0.24, 18.773], [7.789, 1.335, 22.914], [0.79, 2.584, 24.497], [2.239, 4.083, 19.564], [2.541, 8.983, 24.928], [8.236, 3.103, 19.263], [0.792, 4.056, 23.108], [0.786, 1.334, 22.913], [2.541, 3.734, 24.926], [9.539, 6.539, 24.867], [7.788, 6.585, 22.912], [2.236, 0.008, 14.487], [7.625, 6.749, 20.833], [6.038, 6.542, 24.866], [9.54, 3.73, 24.92], [3.932, 7.14, 18.625], [2.543, 10.421, 23.4], [4.189, 5.363, 17.45], [6.04, 1.293, 24.869], [6.04, 5.171, 23.396], [2.735, 7.851, 20.812], [9.585, 5.625, 21.169], [1.002, 1.238, 20.756], [4.345, 0.964, 20.64], [7.79, 9.308, 23.109], [6.04, 10.422, 23.399], [9.541, 8.979, 24.92], [6.041, 3.733, 24.923], [7.898, 10.066, 20.566], [4.288, 6.583, 22.91], [9.906, 7.968, 17.56], [8.77, 8.313, 20.598], [0.277, 3.079, 19.732], [5.516, 2.308, 19.892], [4.29, 4.056, 23.109], [4.29, 7.833, 24.497], [0.86, 5.657, 19.228], [9.73, 4.455, 17.16], [7.791, 2.586, 24.497], [9.522, 4.718, 19.133], [6.316, 3.99, 19.435], [4.29, 9.306, 23.11], [2.394, 5.38, 21.259], [2.85, 8.779, 18.969], [4.361, 6.564, 20.702], [9.542, 10.421, 23.397], [0.794, 9.307, 23.11], [2.541, 5.171, 23.396], [7.79, 4.058, 23.108], [6.045, 10.472, 21.3], [4.265, 4.841, 19.563], [9.61, 2.289, 16.665], [2.472, 0.0, 21.302], [9.58, 0.395, 21.262], [9.541, 1.289, 24.869], [0.789, 6.582, 22.912], [0.765, 8.342, 19.355], [10.001, 0.762, 14.318], [0.572, 0.582, 18.965], [7.755, 5.669, 19.175], [7.773, 1.092, 14.86], [9.619, 3.56, 16.199], [4.634, 6.875, 15.967], [4.918, 6.387, 13.841], [4.511, 6.022, 15.042], [7.852, 3.167, 12.73], [5.531, 9.839, 16.387], [5.214, 10.438, 14.171], [2.64, 4.184, 17.674], [4.057, 4.875, 15.268], [8.037, 2.015, 10.719], [1.56, 8.66, 17.344], [8.23, 7.725, 14.187], [5.383, 10.143, 15.283], [2.687, 8.259, 14.155], [2.45, 9.381, 14.332], [7.952, 2.614, 11.746], [8.9, 0.949, 14.621], [0.472, 8.302, 17.988], [5.838, 4.362, 17.583], [8.15, 6.747, 14.791]]}, "structure_after_r2SCAN": {"cell_angstrom": [10.5, 10.5, 30.0], "elements": "O O O O Si O O Si O O O Si O O Si O O Si O O O O O O O O O O Si O Si O Si O O Si O Si O O O O Si O Si O O Si O O Si Si Si O O Si O O O O O Si Si O Si Si O Si Si Si O O O O O O O O O O Hf Hf Hf Hf Hf O Hf O O Hf Hf O O O O O O O O Hf O O O Hf Hf O Hf O O Hf Hf O Hf O O Hf O O O O O O Hf O O Hf Hf Hf O O Hf Hf Hf O Hf O O O O O O O O O O O O O C O O C O O O O O O O C C O C C C C O O", "tags": "010000101011000010001100101101100111011101101010101010001111111000110110212121212221211122121222221122121221111222212111122112112111222211111221111111111111111111111111", "positions_angstrom": [[1.927, 1.31, 7.468], [8.872, 7.685, 13.718], [3.949, 4.829, 5.697], [0.362, 1.265, 5.347], [1.901, 1.433, 5.835], [4.692, 8.739, 5.213], [6.627, 6.286, 12.093], [2.369, 4.428, 5.827], [1.236, 1.372, 11.875], [0.579, 6.617, 7.27], [0.586, 6.522, 11.557], [5.165, 5.648, 12.458], [9.398, 4.539, 7.048], [5.057, 4.369, 7.897], [8.849, 8.543, 5.892], [2.846, 0.21, 5.32], [1.128, 9.107, 11.787], [0.757, 1.27, 8.584], [10.086, 7.746, 5.171], [2.122, 8.178, 5.692], [9.48, 0.006, 11.614], [8.801, 5.214, 11.216], [7.41, 8.107, 5.26], [7.438, 3.297, 8.273], [5.423, 2.841, 9.958], [5.612, 6.641, 6.506], [4.876, 7.87, 9.294], [2.413, 7.702, 10.044], [5.364, 5.053, 6.466], [0.516, 3.912, 11.684], [4.52, 2.838, 11.308], [6.166, 9.104, 7.331], [8.04, 3.655, 6.796], [2.977, 3.156, 10.993], [0.1, 5.163, 9.365], [8.863, 8.365, 9.065], [9.86, 1.13, 7.78], [0.591, 0.026, 11.291], [4.669, 1.28, 11.778], [0.846, 2.573, 9.53], [2.357, 2.89, 5.273], [8.278, 9.878, 9.406], [7.506, 6.067, 10.772], [6.804, 4.389, 5.985], [1.427, 2.755, 11.051], [1.598, 4.3, 7.282], [4.235, 9.082, 11.497], [5.981, 8.136, 6.023], [6.714, 10.153, 11.544], [1.528, 5.65, 5.072], [5.133, 10.373, 11.124], [9.491, 1.085, 6.192], [6.126, 3.904, 8.998], [8.904, 10.156, 5.741], [3.611, 9.394, 7.519], [0.962, 7.053, 5.753], [5.108, 4.022, 12.245], [10.337, 8.156, 9.658], [7.902, 7.386, 9.922], [0.86, 0.069, 9.665], [6.59, 5.201, 9.789], [8.094, -0.001, 10.864], [3.925, 7.731, 10.612], [8.875, 8.168, 7.466], [4.966, 9.235, 8.41], [0.256, 5.11, 7.786], [4.146, 6.355, 11.401], [10.389, 5.204, 10.973], [3.306, 9.262, 5.919], [0.987, 7.857, 10.766], [5.141, 10.455, 9.472], [8.444, 2.309, 5.972], [2.451, 5.613, 24.867], [5.857, 6.88, 20.638], [2.447, 0.364, 24.87], [9.648, 2.793, 15.01], [5.948, 8.053, 24.925], [3.986, 9.503, 19.096], [4.196, 0.403, 22.915], [6.014, 4.318, 21.227], [9.449, 4.242, 23.395], [4.199, 1.656, 24.5], [0.7, 6.905, 24.497], [0.796, 5.918, 20.847], [7.698, 6.906, 24.497], [2.631, 1.514, 20.476], [9.336, 0.751, 18.475], [8.02, -0.615, 18.816], [7.698, 0.406, 22.915], [0.699, 1.655, 24.498], [2.178, 3.22, 19.538], [2.449, 8.054, 24.929], [8.099, 2.23, 19.252], [0.7, 3.127, 23.109], [0.695, 0.404, 22.913], [2.449, 2.805, 24.927], [9.448, 5.61, 24.867], [7.696, 5.655, 22.912], [2.454, -0.966, 15.194], [7.538, 5.851, 20.848], [5.947, 5.612, 24.867], [9.449, 2.801, 24.92], [3.752, 6.413, 18.759], [2.451, 9.492, 23.4], [4.057, 4.716, 17.495], [5.948, 0.363, 24.87], [5.949, 4.242, 23.396], [2.587, 6.954, 20.963], [9.483, 4.69, 21.157], [0.888, 0.386, 20.764], [4.293, 0.158, 20.645], [7.698, 8.379, 23.109], [5.949, 9.492, 23.4], [9.449, 8.05, 24.921], [5.949, 2.804, 24.924], [7.814, 9.181, 20.602], [4.197, 5.653, 22.91], [9.941, 7.055, 17.449], [8.666, 7.417, 20.612], [0.17, 2.183, 19.78], [5.396, 1.515, 19.841], [4.198, 3.126, 23.11], [4.198, 6.904, 24.497], [0.758, 4.751, 19.219], [9.743, 3.206, 17.221], [7.699, 1.656, 24.498], [9.439, 3.806, 19.16], [6.208, 3.19, 19.379], [4.199, 8.377, 23.111], [2.29, 4.446, 21.25], [2.689, 8.093, 19.232], [4.253, 5.727, 20.746], [9.45, 9.492, 23.398], [0.703, 8.378, 23.111], [2.449, 4.241, 23.397], [7.698, 3.128, 23.108], [5.951, 9.617, 21.297], [4.159, 4.051, 19.54], [9.361, 1.141, 16.495], [2.369, -0.937, 21.183], [9.512, -0.526, 21.272], [9.449, 0.36, 24.87], [0.698, 5.653, 22.913], [0.594, 7.412, 19.395], [10.397, -0.118, 14.232], [0.473, -0.267, 18.957], [7.708, 4.811, 19.15], [8.118, 0.287, 14.152], [9.589, 2.427, 16.171], [4.557, 6.4, 16.103], [4.868, 6.16, 13.931], [4.446, 5.64, 15.115], [7.89, 3.049, 12.93], [5.855, 9.508, 16.409], [5.354, 9.56, 14.144], [2.581, 3.45, 17.63], [4.006, 4.476, 15.172], [7.955, 1.862, 10.919], [1.541, 7.911, 17.492], [8.507, 6.8, 14.388], [5.603, 9.542, 15.287], [2.167, 7.348, 14.429], [2.302, 8.438, 14.841], [7.935, 2.452, 11.971], [9.265, 0.118, 14.271], [0.433, 7.437, 18.02], [5.707, 3.717, 17.541], [8.124, 5.904, 15.008]]}, "run_times": ["melt and quench of 2 cells with the learned potential PET-MAD, 64 runs (168 atoms): 2,936 to 5,599 s each on 4 vCPUs (AMD EPYC).", "r²SCAN relaxation, 125 runs (168 atoms): 223 to 1,000 s each on 16 vCPUs (AMD EPYC, Intel Xeon).", "HSE06 single point, 3 runs (168 atoms): 396 to 629 s each on 16 vCPUs (AMD EPYC).", "r²SCAN relaxation (168 atoms): 431 s on 16 vCPUs (AMD EPYC)."]}